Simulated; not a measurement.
{"formula": "Sc2(CN2)3", "space_group": "R-3c", "property": "point defect", "of": {"defect": "interstitial Li"}, "method": {"name": "r²SCAN supercell at one k-point, searched from several starting structures in PBEsol, corrected for its size, and set against HSE06's band edges", "program": "VASP 6.6.1, with our DFT code for the band edges and the permittivity, and pydefect 0.10.1 for the correction"}, "notes": ["Charges from +1 to −1 were calculated, in a supercell of 66 atoms whose images lie 10.2 Å apart. There, at one mean-value k-point, away from Γ, VASP relaxed six defect structures with PBEsol, and then, with r²SCAN, the best at each charge that the defect held. A relaxation stops, often at its first step in the second functional, once it is predicted to gain under 4 meV more in the first or 8 meV in the second, and that gain is counted. One that runs out of steps may have up to 50 meV left. The size correction (after Kumagai and Oba) uses a static permittivity of 7.6 to 18.4 by axis.", "Only its likeliest places were calculated, so a lower one may have been missed. Only the nearest neighbours are listed, so longer bonds may be left out. HSE06 often makes so wide a gap too narrow, by a few tenths of an eV or, in the widest, by over 2 eV, so levels may lie further from one edge or both than is given, and one just inside the true gap may be missed. The edges' error also passes into the formation energies of charged states, and of those with a shallow or localised carrier.", "The remaining notes are on the crystal's structure and ground state.", "The gap in r²SCAN is typically 20 to 30% too narrow, by our tests."], "values": {"host_band_gap_eV": 4.67, "stable_charges": [1, 0], "further_charges_may_be_stable": true, "transition_levels": [{"charges": "+1/0", "above_valence_band_eV": 4.06, "below_conduction_band_eV": 0.61}], "formation_energy_with_fermi_level_at_valence_band_top_eV": {"+1": -2.39, "0": 1.67}, "formation_energy_with_fermi_level_in_mid_gap_eV": -0.06, "growth_for_these_energies": {"chemical_potentials_from_elements_at_0_K_eV": {"Li": -1.89}, "in_equilibrium_with": ["elemental C", "solid ScN from the Materials Project", "solid LiSc(CN₂)₂ (structure by analogy)"]}, "unpaired_electrons": {"+1": 0, "0": 1}, "capture_of_a_carrier": {"charge_before": 0, "captures": "hole", "zero_phonon_line_eV": 4.06, "relaxation_energy_eV": 0.39, "mean_phonon_energy_meV": 93, "huang_rhys_factor": 4.2, "classical_barrier_to_nonradiative_capture_eV": 8.56, "emission_peak_if_radiative_eV": 3.67, "emission_width_at_300_K_eV": 0.46}}, "structure": {"cell": {"a": 5.958, "c": 28.96}, "sites": [["Sc", "12c", 0, 0, 0.1649], ["C", "18e", 0.3026, 0, 0.25], ["N", "36f", 0.0011, 0.4021, 0.957]], "relaxed_in": "r²SCAN", "starting_structure": "a calculated one from the Materials Project"}, "ground_state": {"method": "r²SCAN", "program": "our DFT code", "energy_above_hull_meV_per_atom": 0, "magnetic_order": "none"}, "notes_on_the_results": {"notes": ["Aligned by the mean electrostatic potential, HSE06's valence-band top lies 0.46 eV below r²SCAN's, and its conduction-band bottom 0.50 eV above r²SCAN's, whose gap is 3.71 eV with the supercell's settings. Unless it is said below, a deep level stays put while those edges move, so its depth changes by that edge's shift.", "At the level (+1/0) the electron is localised on a pair of Sc that were 3.46 Å apart, though it is at the point of spreading. Its energy is taken from the orbital that it fills, in the distorted cell with that orbital empty, since r²SCAN would spread it out, and moves with the conduction-band bottom from r²SCAN to HSE06. It isn't known whether the defect can turn negative, since no starting structure put a second electron into the first one's distortion.", "At a charge of +1, it has 6 N at 2.41 to 2.49 Å. At a charge of 0 the defect has the localised electron. It is shared by two Sc, which close from 3.46 to 3.34 Å and hold 36% and 30% of its orbital.", "By these energies the crystal can't form from N₂ at 1000 K and 1 bar (−1.03 eV for N), so the growth that needs the least of that gas is taken, whether or not it is the best. From its element at 0 K, whatever else that would form, it costs 1.89 eV less.", "At a charge of 0 the defect can capture a hole from the valence-band top, which frees 4.06 eV. The atoms then move, and give 0.39 eV to phonons, so the emission peaks at 3.67 eV. Of that relaxation, 0.24 eV is the correction for the cell's size, mostly for the ions' polarisation beyond it. The motion and its forces are only those within the cell. By the forces that set off that motion, the phonons' mean energy is 93 meV, and so the Huang–Rhys factor is 4.2. That makes the band 0.45 eV wide at half its height in the cold, and 0.46 eV at 300 K. The two states' parabolas cross 8.6 eV up, which is the classical barrier to capture without light. Any error in HSE06's gap passes into these energies. For the capture's relaxation, the trapped electron's structure was relaxed again, with a looser limit on the electron's spread, until its atoms came to rest. It then has 62% of its orbital on its two leading atoms, and is bound 0.01 eV more deeply. Its level and structure as given here, and the energy that is freed, are from before that last step. Stiff modes rule the phonons' mean energy, so the Huang–Rhys factor is a lower bound. The hole is taken from its band's edge, though by this method it first traps itself in this crystal, by 0.42 eV, which would lower the zero-phonon line by as much. In our tests in GaN, this method's emission peaks were 0.15 to 0.9 eV too low.", "By this method an electron also traps itself in the perfect crystal, by 0.16 eV, so no more than the rest of its depth binds it to the defect.", "With the Fermi level less than 2.39 eV above the valence-band top its energy is below zero, so it would form until it had pushed the Fermi level back."], "on_the_method": {"known_error": "This sort of defect wasn't checked systematically, but donors' levels deeper than 0.1 eV were 0.4 eV from measured ones on average, and anion vacancies' 0.6 eV; formation energies were 0.5 eV off for Schottky and Frenkel pairs, nearly all in halides, and a like calculation of neutral oxygen vacancies was 0.8 eV off."}}, "run_times": {"this_property": ["Our DFT code, r²SCAN single point (22 atoms, 32 k-points): 6 s on 4 vCPUs (AMD EPYC 9R45).", "Our DFT code, HSE06 single point with band energies (22 atoms, 25 k-points, bands at 6 k-points): 93 s on 16 vCPUs (AMD EPYC).", "Our DFT code, r²SCAN single point with band energies (22 atoms, 64 k-points, bands at 4 k-points): 9 s on 4 vCPUs (AMD EPYC).", "Our DFT code, r²SCAN DFPT Γ-point phonons, permittivity and Born charges with their ground state (22 atoms, 32 k-points, further k-points of its own for the field's response): 82 s on 4 vCPUs (Intel Xeon 6975P-C).", "pydefect, finite-size charge corrections, 13 runs: 2 to 6 s each on 4 vCPUs (AMD EPYC), summing to 43 s.", "Its runs, timed or not, include those on the perfect crystal, and any on an element, but not those behind its hull of competing phases."]}}